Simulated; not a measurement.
{"formula": "C34H18O20Sr5", "space_group": "P-1", "property": "vacancy", "of": {"defect": "C vacancy", "site": ["C", "2i", 0.2594, 0.4827, 0.5807], "charge": 0}, "method": {"name": "r²SCAN+rVV10 supercell, relaxed in a fixed cell", "program": "dft", "known_error": "In 25 pure metals the vacancy's energy was 0.3 eV from the measured one on average and up to 1.1 eV off, and five vacancies other than O's in compounds with a gap were 0.2 to 1.1 eV too low; no alloy or metallic compound was checked, and of magnetic compounds only two oxides, whose O vacancies were 0.3 and 0.9 eV too high."}, "notes": ["It is in a supercell of 154 atoms that repeats every 10.8 Å.", "Only the neutral defect was calculated, though in a crystal with a gap a charged one may cost less.", "An element's sites are numbered in the order in which the structure lists them.", "The remaining notes are on the crystal's structure and ground state.", "The gap in r²SCAN+rVV10 is typically 20 to 30% too narrow, by our tests."], "caution": "Some of these results are doubtful; see the notes after them.", "structure": {"cell": {"a": 6.954, "b": 10.148, "c": 12.322, "alpha": 91.33, "beta": 89.66, "gamma": 104.2}, "sites": [["Sr", "1a", 0, 0, 0], ["Sr", "2i", 0.1247, 0.3787, 0.1169], ["Sr", "2i", 0.4315, 0.7898, 0.0553], ["H", "2i", -0.0242, 0.1832, 0.6701], ["H", "2i", 0.0758, 0.3114, 0.4973], ["H", "2i", 0.1111, 0.8757, 0.6317], ["H", "2i", 0.1901, 0.1529, 0.3756], ["H", "2i", 0.2644, 0.8266, 0.4574], ["H", "2i", 0.3052, 0.5359, 0.5063], ["H", "2i", 0.3699, 0.6419, 0.3557], ["H", "2i", 0.4303, 0.641, 0.6842], ["H", "2i", 0.3846, 0.1855, 0.5471], ["C", "2i", 0.0724, 0.285, 0.6711], ["C", "2i", 0.0831, 0.2616, 0.8699], ["C", "2i", 0.1298, 0.3547, 0.5759], ["C", "2i", 0.1406, 0.344, 0.7714], ["C", "2i", 0.2594, 0.4827, 0.5807], ["C", "2i", 0.2649, 0.8706, 0.6285], ["C", "2i", 0.2681, 0.4745, 0.7765], ["C", "2i", 0.2797, 0.92, 0.8279], ["C", "2i", 0.2963, 0.5719, 0.2898], ["C", "2i", 0.31, 0.1015, 0.1758], ["C", "2i", 0.3273, 0.5507, 0.8817], ["C", "2i", 0.3288, 0.5417, 0.6803], ["C", "2i", 0.3508, 0.8426, 0.5315], ["C", "2i", 0.3418, 0.1439, 0.3763], ["C", "2i", 0.3757, 0.892, 0.7238], ["C", "2i", 0.4262, 0.1151, 0.2782], ["C", "2i", 0.4519, 0.1642, 0.4712], ["O", "2i", 0.0888, 0.8146, 0.1245], ["O", "2i", 0.1521, 0.1408, 0.1759], ["O", "2i", 0.1918, 0.5473, 0.9528], ["O", "2i", 0.1948, 0.457, 0.3138], ["O", "2i", 0.205, 0.8214, 0.8887], ["O", "2i", 0.2115, 0.2677, 0.9442], ["O", "2i", 0.2736, 0.0406, 0.848], ["O", "2i", 0.3235, 0.6153, 0.1938], ["O", "2i", 0.3738, 0.0515, 0.091], ["O", "2i", 0.5008, 0.6222, 0.8942]], "relaxed_in": "r²SCAN+rVV10", "starting_structure": "a measured one from the Crystallography Open Database"}, "values": {"formation_energy_with_its_atom_put_in_its_element_eV": 0.57, "element_as": "graphite (space group P6_3/mmc)", "change_of_net_moment_muB": 0.0}, "ground_state": {"method": "r²SCAN+rVV10", "program": "dft", "energy_above_hull_meV_per_atom": 165, "magnetic_order": "none"}, "notes_on_the_results": {"notes": ["Of the sites that DFT relaxed, the cheapest is C5. With no atom moved, it would take 8.90 eV in a run without spin, and perhaps far less with spin.", "Relaxing moves the nearest atom, H, by 0.59 Å outwards. That counts only the distance from the site, and the whole move is up to 2.09 Å. The distances that shorten by 0.4 Å or more, to under 3.6 Å, are 1 C–H from 2.15 to 1.10 Å, 1 C–C from 2.41 to 1.49 Å, 2 C–C from 2.79 to 2.33 Å, 2 C–H from 3.39 to 2.17 Å, 1 C–H from 3.38 to 2.28 Å, 1 C–H from 3.23 to 2.61 Å and 25 more, which may include new bonds. Further out, 2 H and 1 C move by 0.7 to 1.2 Å.", "The crystal's gap in r²SCAN+rVV10 is 3.79 eV, and the vacancy leaves 2.0 electrons in it, about 0.5 eV above the valence band.", "A learned potential (PET-OMat) gave DFT its first guesses. It also pushed the atoms around this vacancy to look for other minima, and the lowest that it reached in that way led DFT to the form that counts. Such a search can miss a still lower one. Also relaxed: C17 from a pushed guess, 0.01 eV higher (its largest move is H's 2.09 Å, its shortest new contact is C–H at 1.10 Å and its highest filled level lies about 0.3 eV above the valence band); C5 from its first guess, 0.05 eV higher (its largest move is H's 1.69 Å, its shortest new contact is C–H at 1.10 Å and its highest filled level lies about 0.4 eV above the valence band); C3 from the undistorted crystal, 0.05 eV higher (its largest move is H's 1.69 Å, its shortest new contact is C–H at 1.10 Å and its highest filled level lies about 0.4 eV above the valence band); C3 from a pushed guess, 0.11 eV higher; C17 from its first guess, 0.18 eV higher; C13 from the undistorted crystal, 0.18 eV higher; C14 from a pushed guess, 0.73 eV higher; C7, 1.24 eV higher; C15, 1.29 eV higher; C13 from its first guess, 1.47 eV higher; C3 from its first guess, 2.12 eV higher. C12, C6 and C1 don't count, since on relaxing a neighbour moves into the vacancy. Further sites were relaxed only with that potential, which puts C9, C2, C10 and C11 higher, though it can misrank them, but can't rule out C16, C4 and C8.", "The crystal lies above a mixture that has elemental C, so C's chemical potential in it may be above the element's, which would raise the energy by as much."]}, "run_times": {"this_property": ["Choice of a supercell: 1 s on 16 vCPUs (Intel Xeon).", "The learned potential PET-OMat, relaxations of a supercell with a vacancy (153 atoms, 17 defect positions): 19 min on 16 vCPUs (AMD EPYC).", "r²SCAN+rVV10 relaxation in a fixed cell, 30 runs (4 k-points): from 32 s (153 atoms, 8 steps) to 8.0 min (153 atoms, spin-polarised, 15 steps) on 16 vCPUs, summing to 44 min.", "r²SCAN+rVV10 single point, 73 runs: from 10 s (77 atoms, 8 k-points) to 2.9 min (153 atoms, 12 k-points) on 16 vCPUs, summing to 57 min.", "Together these used 32 vCPU-hours.", "Its runs, timed or not, include those on the perfect crystal, but not any shared ones behind its element's energy."]}}